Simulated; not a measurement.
{"formula": "ZnAlAsS", "space_group": "R3m", "property": "point defect", "of": {"defect": "Zn vacancy"}, "method": {"name": "DD-RSH-CAM supercell at one k-point, with the atoms held where r²SCAN left them after a search in PBEsol, and corrected for its size", "program": "VASP 6.6.1, with our DFT code for the band gap and the permittivities, and pydefect 0.10.1 for the correction", "known_error": "This sort of defect wasn't checked systematically, but donors' levels deeper than 0.1 eV were 0.4 eV from measured ones on average, and anion vacancies' 0.2 eV."}, "notes": ["Charges from +2 to −2 were calculated, in a supercell of 48 atoms whose images lie 10.4 Å apart. There, at one mean-value k-point, away from Γ, VASP relaxed 19 defect structures with PBEsol, and then, with r²SCAN, the best at each charge that the defect held. A relaxation stops, often at its first step in the second functional, once it is predicted to gain under 4 meV more in the first or 8 meV in the second, and that gain is counted. One that runs out of steps may have up to 50 meV left. The size correction (after Kumagai and Oba) uses a static permittivity of 9.5 to 9.9 by axis.", "VASP then ran DD-RSH-CAM on four of the defect's structures and on the perfect cell, with the atoms held. Those are the states that were stable in r²SCAN or might become so, and the hybrid hasn't tested any other charge. The valence-band top is the perfect cell's highest level, moved by r²SCAN's step from its k-point to the true top, and the gap of 2.6 eV is DD-RSH-CAM's by our DFT code. DD-RSH-CAM's share of exact exchange falls from 100% at short range to 15% at long range, which is the inverse of the crystal's electronic permittivity, and is half way between at 0.4 Å.", "At a charge of 0 or above, the vacancy's holes can bond the anions around it in many ways. So further starting structures brought those anions together, or moved one towards the empty site. The most promising new structures, if any, were also relaxed in r²SCAN, and count where it finds them clearly lower. A still lower one isn't ruled out.", "The remaining notes are on the crystal's structure and ground state.", "The gap in r²SCAN is typically 20 to 30% too narrow, by our tests."], "caution": "Some of these results are doubtful; see the notes after them.", "values": {"host_band_gap_eV": 2.64, "stable_charges": [0, -1, -2], "further_charges_may_be_stable": true, "transition_levels": [{"charges": "0/-1", "above_valence_band_eV": null, "below_conduction_band_eV": null}, {"charges": "-1/-2", "above_valence_band_eV": 1.12, "below_conduction_band_eV": 1.53}]}, "structure": {"cell": {"a": 3.932, "c": 19.068}, "sites": [["Zn", "3a", 0, 0, 0], ["Al", "3a", 0, 0, 0.4972], ["As", "3a", 0, 0, 0.8733], ["S", "3a", 0, 0, 0.3762]], "relaxed_in": "r²SCAN", "starting_structure": "a calculated one from the Alexandria database"}, "ground_state": {"method": "r²SCAN", "program": "our DFT code", "energy_above_hull_meV_per_atom": 3, "magnetic_order": "none"}, "notes_on_the_results": {"notes": ["As the Fermi level rises through the gap, the defect's charge goes from 0 to −1, then −2. (0/−1) isn't settled: at a charge of 0, a further hole may well be held like the one before it, but this method can't show by how much. (−1/−2) lies 1.12 eV above the valence-band top and 1.53 eV below the conduction-band bottom. It isn't known whether the defect can turn positive.", "Counting from the valence-band top, the study from r²SCAN's energies, in HSE06's gap of 2.3 eV, has (0/−1) not settled; (−1/−2) at 1.14 eV. That puts (−1/−2) 1.13 eV below HSE06's conduction-band bottom. That study's energy at a charge of −1 isn't plain r²SCAN's, whose self-interaction tends to spread a carrier. The trapped hole's energy is taken from its orbital, as calculated in the same structure without that carrier.", "At a charge of −2, its 3 nearest S (at first 2.41 Å away) move about 0.05 Å outwards, and its nearest As (at first 2.42 Å away) moves about 0.2 Å inwards. At a charge of −1, with one unpaired electron and 76% of the atoms' spin on one As, its 3 nearest S (at first 2.41 Å away) move by under 0.05 Å on average, and its nearest As (at first 2.42 Å away) moves about 0.15 Å outwards.", "With self-interaction taken out, the study in r²SCAN traps a hole 1.14 eV from the valence-band top, at a charge of −1. Methods can differ by half an eV or more on such a carrier, even on one structure.", "The study in r²SCAN has these doubts, which the hybrid hasn't tested. With the Fermi level at the valence-band top, Al on Zn's site and a distant vacancy of Al together cost 0.9 eV less, so there this vacancy may turn into such a pair."]}, "run_times": {"this_property": ["Our DFT code, r²SCAN DFPT permittivity and Born charges with their ground state (4 atoms, 196 k-points, further k-points of its own for the field's response): 17 s on 4 vCPUs (AMD EPYC).", "Our DFT code, RPA@r²SCAN dielectric matrix at one q-point with its ground state (4 atoms, 4 k-points, 764 empty bands, 150 eV screening cutoff): 8 s on 4 vCPUs (Intel Xeon).", "Our DFT code, DD-RSH-CAM single point (4 atoms, 108 k-points): 12 s on 16 vCPUs (Intel Xeon).", "Our DFT code, r²SCAN single point (4 atoms, 108 k-points): 5 s on 4 vCPUs (AMD EPYC).", "Our DFT code, HSE06 single point (4 atoms, 108 k-points): 8 s on 16 vCPUs (AMD EPYC).", "Our DFT code, r²SCAN single point with band energies (4 atoms, 256 k-points, bands at 4 k-points): 6 s on 4 vCPUs (AMD EPYC).", "Our DFT code, r²SCAN DFPT Γ-point phonons, permittivity and Born charges with their ground state (4 atoms, 196 k-points, further k-points of its own for the field's response): 27 s on 4 vCPUs (AMD EPYC).", "pydefect, finite-size charge corrections, 27 runs: 2 to 4 s each on 4 vCPUs, summing to 70 s.", "Its runs, timed or not, include those on the perfect crystal, and the semilocal search for the defect's structures."]}}